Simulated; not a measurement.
{"formula": "Sc4Rh", "space_group": "I4/m", "property": "magnetic ordering temperature, exchange couplings and magnons", "method": {"name": "r²SCAN linear response, with a classical Monte Carlo", "program": "The DFT code and UppASD 6.0.2"}, "notes": ["The spins are turned slightly, with all the electrons free to relax, and the energy is mapped on E = −Σ J e·e over pairs of unit vectors, so a positive J favours parallel spins.", "The Curie–Weiss temperature is much rougher than an ordering temperature, and can have the wrong sign where couplings compete.", "A coupling's neighbours are the number of such pairs that an atom of its first site has, on average."], "caution": "Some of these results are doubtful; see the notes after them.", "structure": {"cell": {"a": 8.063, "c": 3.322}, "sites": [["Sc", "8h", 0.2361, 0.422, 0], ["Rh", "2a", 0, 0, 0]], "relaxed_in": "r²SCAN", "starting_structure": "a calculated one from the Alexandria database"}, "values": {"neel_temperature_K": 55, "mean_field_temperature_K": 78, "curie_weiss_temperature_K": 55, "model_keeps_the_order": true, "magnon_bandwidth_meV": 231, "fastest_magnon_speed_km_per_s": 25, "mean_spins_with_what_they_induce_μB": {"Sc": 0.29}, "chief_couplings": [{"pair": "Sc–Sc", "distance_Å": 3.14, "neighbours": 2, "spins": "opposed", "J_meV": 1.03}, {"pair": "Sc–Sc", "distance_Å": 3.24, "neighbours": 2, "spins": "opposed", "J_meV": 2.1}, {"pair": "Sc–Sc", "distance_Å": 3.29, "neighbours": 4, "spins": "parallel", "J_meV": 3.23}, {"pair": "Sc–Sc", "distance_Å": 3.32, "neighbours": 2, "spins": "parallel", "J_meV": 1.67}, {"pair": "Sc–Sc", "distance_Å": 4.01, "neighbours": 1, "spins": "parallel", "J_meV": -1.1}, {"pair": "Sc–Sc", "distance_Å": 5.51, "neighbours": 2, "spins": "opposed", "J_meV": -2.12}, {"pair": "Sc–Sc", "distance_Å": 5.94, "neighbours": 4, "spins": "opposed", "J_meV": -0.58}, {"pair": "Sc–Sc", "distance_Å": 5.94, "neighbours": 4, "spins": "opposed", "J_meV": 0.35}, {"pair": "Sc–Sc", "distance_Å": 7.8, "neighbours": 1, "spins": "parallel", "J_meV": 1.01}]}, "ground_state": {"method": "r²SCAN", "program": "dft", "energy_above_hull_meV_per_atom": 46, "magnetic_order": "antiferromagnetic"}, "notes_on_the_results": {"notes": ["The state that began with all its spins parallel has lost its moments, and lies 15 meV per spin above this order in r²SCAN, which is far more than parallel spins do in the model. So its spins don't follow the model, and none of these values can be relied on.", "No d or f shell in it has a moment of over 0.25 μB, so the model takes the atoms with the largest moments for its spins. Such moments needn't act as rigid spins, so its temperatures may be far off.", "In this calculation it is a metal.", "All of one atom's couplings add up to: Sc +20.2 meV. In such a sum each counts as positive where it favours this order. The model fades them out between 12 and 24 Å, and each sum is of the faded ones, though the chief couplings are given whole. Couplings that aren't listed change these sums markedly. In the model, parallel spins lie 3.0 meV per spin above this order, with the structure held.", "In the model this order is stable against every small turn, so no spiral, canting or other order lies lower.", "Moments this small change their size as they turn, which the model leaves out, so the temperatures may be wrong by a factor of two or more. Couplings that oppose this order cancel 48% of those that favour it. The Monte Carlo's figure is sensitive to errors in that share.", "The magnons are from linear spin-wave theory without anisotropy. The long waves' speed in the slowest direction couldn't be settled. The higher magnons would be broadened by the electrons' spin flips. The model holds these small moments at a fixed size, so its magnons may be far off.", "The response is on a k-mesh of 500 points, with a smearing of 0.1 eV.", "A metal's distant couplings converge slowly. In our test on 142 metals of up to 16 atoms, by the force theorem, a k-mesh 1.5 times as fine, with the couplings faded out by 36 Å, changed the mean-field temperature by a median 1%. It changed those stiffnesses and magnon speeds that we would give as values by a median 3%, and one in ten by over 14%, and it reversed the order's stability against small turns in 9 of the metals.", "The remaining notes are on the crystal's structure and ground state.", "Only some starts reach its moments, and DFT often gives such a metal moments that the real one lacks, so this one's may not be real."]}, "run_times": {"this_property": ["r²SCAN single point (10 atoms, 72 k-points, spin-polarised, light settings): 12 s on 4 vCPUs (AMD EPYC).", "r²SCAN single point with exchange couplings (10 atoms, 500 k-points, spin-polarised): 15 min on 16 vCPUs (Intel Xeon).", "UppASD, classical Heisenberg Monte Carlo temperature scan with the model's ground state and spin waves (8 spins and 8,560 couplings per cell, supercells of some thousands of spins): 7.4 min on 4 vCPUs (AMD EPYC).", "Together these used 4.5 vCPU-hours."]}}